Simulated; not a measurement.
{"formula": "MgGeSe2", "space_group": "P-3m1", "property": "Seebeck coefficient against doping and temperature", "of": {"carriers": "holes"}, "method": {"name": "Boltzmann equation at a constant relaxation time, on r²SCAN's bands with spin–orbit coupling", "program": "The DFT code and BoltzTraP2 26.3.1", "known_error": "In our only tests with gaps over 1 eV in r²SCAN, on three oxides and TiCoSb, whose gaps reach 2.2 eV, it fell short of all 14 measured coefficients, typically by a third."}, "notes": ["BoltzTraP2 interpolated the bands from 472 k-points that symmetry leaves distinct, and misses further points near the edges by about 1 meV.", "Each mass is that of one parabolic band with as many holes and the same conductivity or Seebeck coefficient.", "The values without an axis are for grains of all orientations side by side.", "While one sign of carrier conducts, the coefficient depends on how the relaxation time changes with energy, and not on its length. The second set of values has scattering in proportion to the density of states, which in doped crystals missed measurements by more, nearly always falling short, and sometimes had the wrong sign.", "The highest power factor is sought among the dopings of 10¹⁷ to 10²¹ per cm³ that give the coefficient the carriers' own sign, and leave the Fermi level within 0.5 eV of the gap.", "Doping only moves the Fermi level in the static crystal's bands, which is crude at 10²¹ per cm³. Phonon drag and polarons are left out, and whether the crystal can be so doped or so heated isn't calculated.", "The remaining notes are on the crystal's structure and ground state.", "The gap in r²SCAN is typically 20 to 30% too narrow, by our tests."], "caution": "Some of these results are doubtful; see the notes after them.", "structure": {"cell": {"a": 3.927, "c": 6.58}, "sites": [["Mg", "1a", 0, 0, 0], ["Ge", "1b", 0, 0, 0.5], ["Se", "2d", "1/3", "2/3", 0.238]], "relaxed_in": "r²SCAN", "starting_structure": "a calculated one from the Alexandria database"}, "values": {"net_doping_per_cm3": [1e+18, 1e+19, 1e+20, 1e+21], "seebeck_coefficient_microvolt_per_K": {"300 K": [555, 358, 177, 42], "600 K": [644, 446, 252, 81], "900 K": [671, 492, 296, 115]}, "seebeck_coefficient_with_scattering_by_density_of_states_microvolt_per_K": {"300 K": [496, 300, 131, 27], "600 K": [595, 398, 210, 54], "900 K": [535, 447, 254, 80]}, "seebeck_coefficient_by_axis_microvolt_per_K": {"a": {"300 K": [591, 393, 198, 45], "600 K": [664, 466, 268, 88], "900 K": [687, 507, 309, 123]}, "c": {"300 K": [522, 327, 150, 33], "600 K": [616, 418, 227, 66], "900 K": [644, 466, 271, 95]}}, "conductivity_over_relaxation_time_1e18_per_ohm_m_s": {"300 K": [0.043, 0.43, 4.5, 47], "600 K": [0.046, 0.46, 4.7, 46], "900 K": [0.047, 0.46, 4.6, 44]}, "conductivity_over_relaxation_time_by_axis_1e18_per_ohm_m_s": {"a": {"300 K": [0.03, 0.31, 3.7, 49], "600 K": [0.041, 0.41, 4.3, 48], "900 K": [0.045, 0.44, 4.5, 47]}, "c": {"300 K": [0.068, 0.67, 6.1, 44], "600 K": [0.057, 0.57, 5.4, 42], "900 K": [0.051, 0.5, 4.9, 39]}}, "undoped_seebeck_coefficient_microvolt_per_K": {"600 K": -454, "900 K": -300}, "undoped_seebeck_coefficient_with_scattering_by_density_of_states_microvolt_per_K": {"600 K": -893, "900 K": -567}, "undoped_seebeck_coefficient_by_axis_microvolt_per_K": {"a": {"600 K": -538, "900 K": -265}, "c": {"600 K": -249, "900 K": -359}}, "undoped_conductivity_over_relaxation_time_1e18_per_ohm_m_s": {"600 K": 0.00013, "900 K": 0.01}, "undoped_conductivity_over_relaxation_time_by_axis_1e18_per_ohm_m_s": {"a": {"600 K": 0.00014, "900 K": 0.0099}, "c": {"600 K": 0.00011, "900 K": 0.012}}, "undoped_carriers_of_each_sign_per_cm3": {"600 K": 780000000000000.0, "900 K": 7e+16}, "fermi_level_below_the_valence_band_top_eV": {"300 K": [-0.1, -0.04, 0.04, 0.23], "600 K": [-0.25, -0.13, 0.0, 0.22], "900 K": [-0.43, -0.25, -0.06, 0.21]}, "conductivity_mass_in_electron_masses": {"300 K": [0.65, 0.65, 0.62, 0.6], "600 K": [0.61, 0.61, 0.6, 0.61], "900 K": [0.61, 0.61, 0.61, 0.63]}, "seebeck_mass_in_electron_masses": {"300 K": [1.6, 1.6, 1.7, 1.4], "600 K": [1.6, 1.6, 1.6, 1.4], "900 K": [1.5, 1.5, 1.5, 1.4]}, "highest_power_factor_over_relaxation_time_1e10_W_per_m_K2_s": {"300 K": 16, "600 K": 38, "900 K": 62}, "doping_at_that_power_factor_per_cm3": {"300 K": 2e+20, "600 K": 4e+20, "900 K": 6e+20}, "seebeck_coefficient_at_that_power_factor_microvolt_per_K": {"300 K": 127, "600 K": 151, "900 K": 155}, "gap_of_these_bands_eV": 1.11}, "ground_state": {"method": "r²SCAN", "program": "dft", "energy_above_hull_meV_per_atom": 142, "magnetic_order": "none"}, "notes_on_the_results": {"notes": ["The undoped crystal's own electrons and holes change the coefficient by 10 μV/K or more up to 10¹⁸ per cm³ at 900 K, and the second set's often at heavier doping and lower temperature too. Those values hang on the gap, and on giving electrons and holes the same relaxation time. r²SCAN usually makes a gap too narrow. HSE06 gives these bands a gap of 1.33 eV.", "The bands have a gap of 1.11 eV, against a gap of 1.13 eV without spin–orbit coupling.", "Within 0.3 eV of their top, the valence bands have maxima at A (one valley). Valleys with a barrier of under 15 meV between them count as one.", "The undoped values hang on the gap, and the coefficient above all on the assumption that electrons and holes have the same relaxation time. At 600 and 900 K they hold only for a perfect crystal, since a real one's defects can outnumber so few carriers. At 600 K the coefficient can be tens of μV/K off, since the sums count no state over 18 kT from the Fermi level. At 300 K the gap is too wide for the sums to give them."]}, "run_times": {"this_property": ["r²SCAN+SOC single point with band energies, 2 runs (4 atoms, 144 k-points): 6 s (bands at 12 k-points) and 11 s (bands at 54 k-points) on 4 vCPUs (Intel Xeon).", "r²SCAN+SOC single point with band energies, 2 runs (4 atoms, 144 k-points): 15 s (bands at 264 k-points) and 24 s (bands at 174 k-points) on 16 vCPUs (Intel Xeon).", "BoltzTraP2, band interpolation and Boltzmann transport (4 atoms, 3 bands, 472 irreducible k-points): 20 s on 4 vCPUs (Intel Xeon).", "BoltzTraP2, band interpolation and search for valleys (4 atoms, 3 bands, 472 irreducible k-points): 19 s on 4 vCPUs (Intel Xeon).", "Together these used 14 vCPU-minutes."]}}